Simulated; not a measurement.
{"formula": "Ca3C3Se", "space_group": "P-6m2", "property": "lattice thermal conductivity", "of": {"temperature_K": 300}, "method": {"name": "the phonons' Boltzmann equation with three-phonon, four-phonon and isotope scattering, and wave-like tunnelling between branches, on forces from r²SCAN", "program": "The DFT code, phono3py 4.13 and FourPhonon 1.3, with our own scripts for the force constants", "known_error": "In our test of r²SCAN near 300 K on 7 crystals with such strongly damped phonons, it was typically a factor of 1.4 from the measured value, and mostly too low."}, "notes": ["The crystal is taken as perfectly ordered, and any mixing of its elements on one kind of site, as in a solid solution, would usually lower the conductivity, and greatly if their masses differ widely.", "The conductivity is a mean over directions, for the perfect lattice as it is at 0 K, whether or not that survives to this temperature.", "The force constants were fitted to the forces in 114 randomly displaced supercells, with Born charges found by perturbation theory with r²SCAN.", "The strongest bonds set the cubic forces' share, which says little of a loosely held atom.", "The carriers' medians are weighted by the heat that each mode carries, and that of the free path needn't be the product of the other two. These medians follow whichever modes still carry the heat, so more scattering can raise them.", "Branches are counted from the lowest at each wavevector.", "The phonons' mesh has 1,575 wavevectors, and a listed mode's share of the heat is that of all its equivalent wavevectors together. The modes nearest Γ also stand for the longer waves that the mesh misses, so their shares, and those of the lowest frequencies, depend on the mesh. The four-phonon rates are sampled at random, so the lifetime and share of a mode that is scattered mostly that way can be far off.", "Tunnelling between branches is in the conductivity, and is left out of the shares of the heat and of the medians.", "An element's sites are numbered in the order in which the structure lists them.", "Wavevectors q are in the reciprocal axes of the conventional cell.", "The remaining notes are on the crystal's structure and ground state.", "The gap in r²SCAN is typically 20 to 30% too narrow, by our tests."], "caution": "Some of these results are doubtful; see the notes after them.", "structure": {"cell": {"a": 4.076, "c": 9.236}, "sites": [["Ca", "1a", 0, 0, 0], ["Ca", "2h", "1/3", "2/3", 0.3053], ["C", "1e", "2/3", "1/3", 0], ["C", "2i", "2/3", "1/3", 0.1439], ["Se", "1b", 0, 0, 0.5]], "relaxed_in": "r²SCAN", "starting_structure": "a calculated one from the Open Quantum Materials Database"}, "values": {"conductivity_W_per_m_K": 2.0, "conductivity_by_axis_W_per_m_K": {"a": 2.0, "b": 2.0, "c": 2.2}, "isotopically_pure_conductivity_W_per_m_K": 2.1, "conductivity_in_100_nm_grains_W_per_m_K": 1.8, "conductivity_by_axis_within_one_100_nm_grain_W_per_m_K": {"a": 1.8, "b": 1.8, "c": 1.7}, "frequency_below_which_heat_is_carried_in_100_nm_grains_cm-1": {"50%": 93, "90%": 252}, "percent_of_heat_by_the_lowest_three_branches_in_100_nm_grains": 54, "lattice_thermal_diffusivity_mm2_per_s": 1.2, "isochoric_heat_capacity_MJ_per_m3_K": 1.73, "heat_carriers": {"median_free_path_nm": 4.3, "median_speed_km_per_s": 3.0, "median_lifetime_ps": 1.8, "percent_of_heat_capacity_that_carries_half_the_heat": 2.7}, "frequency_below_which_heat_is_carried_cm-1": {"50%": 79, "90%": 242}, "percent_of_heat_by_frequency_cm-1": {"0 to 50": 35, "50 to 100": 26, "100 to 150": 17, "150 to 200": 8, "200 to 250": 6, "250 to 300": 6, "over 300": 3}, "percent_of_heat_by_branch": {"1": 13, "2": 22, "3": 26, "4": 6, "5": 5, "6": 3, "7 to 21": 25}, "modes_that_carry_the_most_heat": [{"branch": 3, "at": "q = (0, 0, 1/7)", "equivalent_wavevectors": 2, "frequency_cm-1": 35, "speed_km_per_s": 6.5, "lifetime_ps": 38, "percent_of_heat": 6.1}, {"branch": 2, "at": "q = (1/15, 0, 1/7)", "equivalent_wavevectors": 12, "frequency_cm-1": 33, "speed_km_per_s": 3.8, "lifetime_ps": 15, "percent_of_heat": 4.6}, {"branch": 3, "at": "q = (1/15, 0, 0)", "equivalent_wavevectors": 6, "frequency_cm-1": 39, "speed_km_per_s": 6.0, "lifetime_ps": 9.8, "percent_of_heat": 4.5}, {"branch": 3, "at": "q = (1/15, 0, 1/7)", "equivalent_wavevectors": 12, "frequency_cm-1": 47, "speed_km_per_s": 5.4, "lifetime_ps": 6.5, "percent_of_heat": 4.0}, {"branch": 3, "at": "q = (1/15, 0, 2/7)", "equivalent_wavevectors": 12, "frequency_cm-1": 71, "speed_km_per_s": 5.1, "lifetime_ps": 5.3, "percent_of_heat": 2.3}, {"branch": 2, "at": "q = (1/15, 0, 0)", "equivalent_wavevectors": 6, "frequency_cm-1": 20, "speed_km_per_s": 3.1, "lifetime_ps": 16, "percent_of_heat": 2.0}, {"branch": 2, "at": "q = (1/15, 1/15, 1/7)", "equivalent_wavevectors": 12, "frequency_cm-1": 43, "speed_km_per_s": 3.5, "lifetime_ps": 7.8, "percent_of_heat": 1.7}, {"branch": 1, "at": "q = (1/15, 0, 1/7)", "equivalent_wavevectors": 12, "frequency_cm-1": 24, "speed_km_per_s": 3.0, "lifetime_ps": 8.2, "percent_of_heat": 1.5}], "heat_capacity_weighted_anharmonic_linewidth_percent_of_frequency": 5.7, "cubic_forces_at_classical_thermal_displacements_percent_of_harmonic": 17, "four_phonon_percent_of_heat_carrying_phonons_scattering": 15, "tunnelling_percent_of_conductivity": 15}, "ground_state": {"method": "r²SCAN", "program": "dft", "energy_above_hull_meV_per_atom": 95, "magnetic_order": "none"}, "notes_on_the_results": {"notes": ["The conductivity would be 18% higher without four-phonon scattering, and unchanged in the relaxation-time approximation.", "Our own correction for the longest sound waves, which phono3py's mesh samples poorly, gives 9% of the conductivity.", "The grains' walls are taken to scatter every phonon. The conductivity in grains includes 0.31 W/(m K) of tunnelling, which was calculated again with the walls' scattering added to the modes' widths. The values by axis within one grain include tunnelling.", "Tunnelling isn't calculated again for the mean values without four-phonon scattering and with one isotope of each element, but is held at 0.31 W/(m K).", "By the fitted force constants, the lowest optical mode at Γ is 91 cm⁻¹, moving the atoms mostly along c, with 71% of its kinetic energy on Ca (71% on Ca1), 18% on Se and 11% on C; and the lowest mode of the waves that double the cell, at A, is 48 cm⁻¹, moving the atoms mostly perpendicular to c, with 55% of its kinetic energy on Se and 40% on Ca (40% on Ca2). A mode can be low because its atoms are heavy, so these shares needn't show which atom is held most loosely.", "At 300 K its phonons are strongly damped. Heat then also shifts their frequencies, which is left out, and can change the value by a third or more.", "A separate calculation of its harmonic spectrum, by frozen waves, found no imaginary mode at its own wavevectors."]}, "run_times": {"this_property": ["Drawing of randomly displaced supercells: 1 s on 4 vCPUs (Intel Xeon).", "r²SCAN single point, 112 runs: from 7 s (21 atoms, 16 k-points) to 28 s (35 atoms, 12 k-points) on 4 vCPUs (AMD EPYC), summing to 25 min.", "r²SCAN single point, 6 runs: from 9 s (21 atoms, 48 k-points) to 22 s (35 atoms, 36 k-points) on 16 vCPUs (AMD EPYC), summing to 92 s.", "r²SCAN DFPT permittivity and Born charges with their ground state (7 atoms, 147 k-points, further k-points of its own for the field's response): 26 s on 4 vCPUs (AMD EPYC).", "phono3py and FourPhonon, phonon Boltzmann transport with three-phonon scattering and randomly sampled four-phonon processes, after a fit of force constants to given forces (7 atoms, 1,575 three-phonon q-points): 2.7 min on 16 vCPUs (AMD EPYC).", "Together these used 2.8 vCPU-hours."]}}